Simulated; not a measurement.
{"formula": "Cu2ZnSiTe3S", "space_group": "Cm", "property": "self-trapping of a carrier as a small polaron", "of": {"carrier": "electron"}, "method": {"name": "r²SCAN supercell at one k-point, searched from several distortions in PBEsol, with the carrier's self-interaction avoided by taking its energy from an orbital of the distorted, neutral cell and its forces from a run with a twentieth of it", "program": "VASP 6.6.1, with our DFT code for the permittivities", "known_error": "In 34 cases in oxides and halides, of which only three were free holes, it agreed with measurement on whether a carrier traps itself."}, "notes": ["A starting distortion around a single atom was calculated for Si and Cu, and for no other element.", "Only a few of the crystal's bonds and sites were distorted, so a trap elsewhere isn't ruled out.", "The values leave out spin–orbit coupling.", "The remaining notes are on the crystal's structure and ground state.", "r²SCAN puts Cu's and Ag's filled d levels too high, so such a compound's gap is typically 0.6 to 1.1 eV too narrow, and can close."], "structure": {"cell": {"a": 8.15, "b": 8.236, "c": 7.008, "beta": 124.71}, "sites": [["Cu", "4b", 0, 0.2234, 0], ["Zn", "2a", 0.4683, 0, 0.4627], ["Si", "2a", 0.0046, 0, 0.4626], ["Te", "2a", 0.6222, 0, 0.2084], ["Te", "4b", 0.12, 0.2422, 0.7334], ["S", "2a", 0.1074, 0, 0.2331]], "relaxed_in": "r²SCAN", "starting_structure": "a calculated one from the Open Quantum Materials Database"}, "values": {"trapping_energy_eV": 0.0}, "ground_state": {"method": "r²SCAN", "program": "our DFT code", "energy_above_hull_meV_per_atom": 48, "magnetic_order": "none"}, "notes_on_the_results": {"notes": ["The supercell has 48 atoms, and its images lie 10.8 Å apart. In that cell, at one mean-value k-point, away from Γ, VASP relaxed two starting distortions with PBEsol, in which none bound the electron, and then the likeliest of them with r²SCAN. In r²SCAN, at that k-point, the undistorted cell's lowest empty orbital is 45% on Te, 27% on Si, 10% on Cu, 10% on S and 7% on Zn, counting only what lies within spheres about the atoms, which would miss much of it if it is s-like.", "No self-trapped electron was found. From the likeliest starting structure it spread too far to count as localised in both functionals, even when the forces that it exerts on the atoms were artificially increased. So the trapping energy is given as 0. A large polaron, wider than the cell, isn't ruled out."]}, "run_times": {"this_property": ["Our DFT code, r²SCAN single point (8 atoms, 60 k-points): 8 s on 4 vCPUs (Intel Xeon 6975P-C).", "Our DFT code, r²SCAN DFPT Γ-point phonons, permittivity and Born charges with their ground state (8 atoms, 200 k-points, further k-points of its own for the field's response): 2.2 min on 16 vCPUs (AMD EPYC)."]}}